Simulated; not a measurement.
{"formula": "Ag2SiF6", "space_group": "C2/m", "property": "large polarons", "method": {"name": "r²SCAN, by Fröhlich's model and Feynman's solution of it, from the band masses, the Born charges and the vibrations at Γ", "program": "dft", "known_error": "In our tests on six simple semiconductors and halides, the electrons' coupling lay within 20% of the value that follows from measurements in five (listed by Devreese, arXiv:cond-mat/0004497) and was half of it in CuCl (whose measured phonon we took from memory), and holes, edges of d or f bands and compounds of Pb, Bi or Po weren't tested."}, "notes": ["Masses are in electron masses, at the polar phonons' energy from each band edge, and α is the Fröhlich coupling. The model leaves out short-range forces, which can trap a carrier whatever its α.", "Here k is in the reciprocal vectors of the cell that is given.", "The remaining notes are on the crystal's structure and ground state.", "r²SCAN puts Cu's and Ag's filled d levels too high, so such a compound's gap is typically 1 to 2 eV too narrow, and can close."], "caution": "Some of these results are doubtful; see the notes after them.", "values": {"electron_frohlich_coupling": 4.06, "electron_polaron_binding_meV": 155, "electron_polaron_mass_m_e": 1.4, "hole_frohlich_coupling": 14.5, "hole_polaron_binding_meV": null, "hole_polaron_mass_m_e": null, "mean_longitudinal_polar_phonon_meV": 36}, "structure": {"cell": {"a": 9.437, "b": 5.348, "c": 5.894, "beta": 128.36}, "sites": [["Ag", "4i", 0.222, 0, 0.7162], ["Si", "2a", 0, 0, 0], ["F", "4i", 0.219, 0, 0.3042], ["F", "8j", 0.048, 0.2238, 0.8531]], "relaxed_in": "r²SCAN", "starting_structure": "a calculated one from the Alexandria database"}, "ground_state": {"method": "r²SCAN", "program": "dft", "energy_above_hull_meV_per_atom": 0, "magnetic_order": "none"}, "notes_on_the_results": {"notes": ["ε∞ is 2.42 and ε₀ is 6.56, and 1/ε∞ − 1/ε₀, as a mean over directions, is 0.261. The longitudinal polar modes that screen most lie between 16 and 97 meV. One mean stands for them only roughly.", "Electrons, at Γ: the conductivity mass is 0.56, and α uses ⟨√m⟩² = 0.56. Summed over the polar modes, α is 4.06, and with a mean phonon of 36 meV the length √(ħ/2mω) is 13.8 Å. The polaron is bound by 155 meV, and its mass is 1.4.", "Holes, at the zone-boundary point k = (1, 0, 0): the conductivity mass is 6.4, and α uses ⟨√m⟩² = 7.1. Summed over the polar modes, α is 14.51, and with a mean phonon of 36 meV the length √(ħ/2mω) is 3.9 Å. The polaron is bound by 909 meV, and its mass is 6100. The polaron's binding and mass count as no value, since so strongly coupled a carrier may well trap itself and hop, which a large polaron's model doesn't describe.", "The remaining notes are on the crystal's structure and ground state.", "The crystal's relaxation began in space group P2_1/c with 18 atoms in the primitive cell, and ended within 0.03 Å of the higher symmetry of space group C2/m."]}, "run_times": {"this_property": ["r²SCAN DFPT Γ-point phonons, permittivity and Born charges with their ground state (9 atoms, 75 k-points, further k-points of its own for the field's response): 24 s on 16 vCPUs (AMD EPYC).", "r²SCAN single point with band energies, 2 runs (9 atoms, 75 k-points, bands at 105 k-points): 16 s each on 4 vCPUs (AMD EPYC).", "Together these used 8.5 vCPU-minutes."]}}